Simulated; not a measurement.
{"material": "Pnma SrRuO₃(010) on Fdd2 Y₃Ge₅(011)", "family": "joints between two conductors", "design": {"substrate": "Y3Ge5", "film": "SrRuO3", "fit": 1}, "method": "One abrupt interface between two stoichiometric slabs in vacuum, at 0 K, with the film strained to the substrate. Indices are on the axes of each space group's standard setting. Each crystal was relaxed beforehand in r²SCAN+rVV10 in VASP. The learned potential PET-MAD ranked its faces and endings, and with D3 chose the arrangement, and but for magnetic metals and some other magnets set the film's thinning and inner displacements and each slab's far face, which DFT holds as they are. r²SCAN+rVV10 in our DFT code (PAW, 480 eV, dipole correction) relaxed up to 6 Å on each side of the interface, and the same atoms of each slab alone, for up to three pairs of endings. The values are those of the pair with the highest work of separation less the cost of its two cuts, which is the potential's less what the bare slabs gain in DFT.", "check_against_measurements": {"summary": "The works were compared with published values for 30 pairs. The 6 pairs of solid elements, whose values rest on estimated surface energies, were 0.27 J/m² off (root mean square), but the 24 of a metal on a carbide, nitride or boride, mostly measured as liquid drops and then raised by 28% (the median by which the solid metals' calculated surface energies exceed their liquids' measured surface tensions), were 1.3 J/m² too high on average, and their differences hardly beat predicting none (1.15 against 1.26 J/m²). The work functions of 41 faces, nearly all of elements, were 0.31 eV off, and 0.11 eV too low on average. Works between other compounds, and the distance, are unchecked. About a fifth of the library was added after this comparison: most of its magnets, ordered alloys and semimetals, every crystal of over 24 atoms, and those with Pr, Nd or a noble gas.", "properties": {"work of separation": {"bar": "missed, with an error in a change of 1.18 J/m², against a bar of 0.45 and 1.44 for predicting no change", "least_change_taken_as_resolved": "1.45 J/m²"}, "contact potential": {"bar": "missed, with an error in a change of 0.41 eV, against a bar of 0.30 and 0.82 for predicting no change", "least_change_taken_as_resolved": "0.45 eV"}}}, "warnings": ["Nothing tests how far the two crystals would react in time, or whether this interface could be grown. Other faces, endings or oxygen contents can give very different values."], "caution": "Some of these results are doubtful; see the notes after them.", "substrate": {"formula": "Y3Ge5", "space_group": "Fdd2", "lattice_lengths_A": [5.744, 17.311, 13.691], "face": "(011)", "cells_in_the_ending": 1, "outer_planes_before_relaxing": "Y₂, Ge₂ at 0.5 Å, Ge₂ at 0.8 Å, Y₂ at 1.8 Å", "on_the_relaxed_bare_face": "each element's outermost atom lies at a depth of 0.0 Å for Y and 0.2 Å for Ge", "bare_work_function_eV": 2.96}, "film": {"formula": "SrRuO3", "space_group": "Pnma", "lattice_lengths_A": [5.531, 7.848, 5.568], "face": "(010)", "cells_in_the_ending": 1, "outer_planes_before_relaxing": "Ru₂O₂, O₂ at 0.5 Å, Sr₂O₂ at 2.2 Å", "on_the_relaxed_bare_face": "each element's outermost atom lies at a depth of 0.0 Å for O, 0.3 Å for Ru and 2.0 Å for Sr", "note": "The lattice lengths are the unstrained crystal's, and the bare levels the strained film's.", "bare_work_function_eV": 4.88}, "fit": "2 cells of SrRuO₃(010) on 1 of Y₃Ge₅(011), with [001] along [100], in 63.4 Å² and 108 atoms; the film is strained by +3.2% and −0.2% in the plane and −1.6% along its normal", "values": {"work_of_separation_J_per_m2": 4.25, "shortest_distance_across_A": 2.13, "contact_potential_eV": 1.92}, "standard_errors": {}, "definitions": {"work_of_separation_J_per_m2": "The energy to part the interface into two relaxed slabs, with the film still strained.", "shortest_distance_across_A": "The shortest distance between an atom of the substrate and one of the film.", "contact_potential_eV": "The film's work function less the substrate's, on the bare faces that join."}, "search": ["the learned potential PET-MAD, with D3's dispersion, relaxed 64 placings of 4 pairs of endings, and has a work of separation of 4.25 J/m² for this one", "Y₃Ge₅ ends, before relaxing and in one cell of its face, in Y₂, Ge₂ at 0.5 Å, Ge₂ at 0.8 Å, Y₂ at 1.8 Å", "SrRuO₃ ends, before relaxing and in one cell of its face, in Ru₂O₂, O₂ at 0.5 Å, Sr₂O₂ at 2.2 Å", "in the search, ferromagnetic SrRuO₃ kept its bulk's structure throughout"], "other_endings": ["in the same DFT with Y₃Ge₅ ending in Ge₂, Y₂ at 0.9 Å, Ge₂ at 1.4 Å, Ge₂ at 1.7 Å, which ranks 0.67 J/m² behind: contact potential +1.02 eV and work of separation 3.59 J/m², with a bare work function of 3.85 eV for Y₃Ge₅ and O–Ge nearest across (its joined cell's furthest atom, of Ge, moved 1.79 Å; less sure, for a rearranged joined cell and a rearranged bare slab)"], "bonding": "shortest distance across 2.13 Å (O–Y, the film's atom first); contacts within 1.17 times their covalent radii and 0.7 Å of both atoms' shortest: O–Y 18.9 per nm² at 2.13–2.77 Å, Ru–Ge 6.3 per nm² at 2.42–2.45 Å", "structure": {"cell_A": [[5.744, 0.0, 0.0], [0.0, 11.035, 0.0], [0.0, 0.0, 40.32]], "symbols": "Ge Ge Y Y Ge Ge Ge Ge Y Y Ge Ge Ge Ge Y Y Ge Ge Y Y Ge Ge Ge Ge Y Y Ge Ge Ge Ge Y Y Ge Ge Y Y Ge Ge Ge Ge Y Y Ge Ge Ge Ge Y Y Sr Sr O O O O Ru Ru O O Sr Sr O O O O Ru Ru O O Sr Sr O O O O Ru Ru O O Sr Sr O O O O Ru Ru O O Sr Sr O O O O Ru Ru O O Sr Sr O O O O Ru Ru O O", "substrate_atoms": 48, "positions_from_the_learned_potential_A": [[5.63, 5.72, 6.98], [4.41, 0.2, 6.98], [5.56, 8.57, 8.11], [4.49, 3.05, 8.1], [2.7, 7.95, 8.63], [1.61, 2.43, 8.62], [0.12, 0.42, 8.85], [4.18, 5.94, 8.85], [2.88, 10.81, 9.7], [1.42, 5.29, 9.7], [2.9, 2.79, 10.74], [1.4, 8.31, 10.74], [5.42, 10.23, 11.07], [4.63, 4.71, 11.06], [0.11, 2.06, 11.55], [4.2, 7.57, 11.54], [3.22, 0.92, 12.42], [1.09, 6.44, 12.42], [2.87, 4.25, 13.39], [1.44, 9.76, 13.39], [0.0, 3.76, 14.01], [4.31, 9.28, 14.01], [2.87, 7.19, 14.21], [1.44, 1.67, 14.21], [5.67, 6.58, 15.11], [4.39, 1.06, 15.11], [0.01, 9.56, 16.09], [4.3, 4.04, 16.09], [2.53, 5.96, 16.4], [1.78, 0.44, 16.4], [2.95, 8.83, 16.89], [1.36, 3.31, 16.89], [0.24, 7.83, 17.87], [4.05, 2.29, 17.88], [0.33, 10.82, 18.81], [3.95, 5.29, 18.84], [3.28, 0.03, 19.59], [1.03, 5.6, 19.53], [0.42, 2.84, 19.63], [3.76, 8.33, 19.67], [2.07, 1.28, 22.31], [2.14, 6.84, 22.31], [2.24, 3.97, 21.08], [1.91, 9.49, 21.07], [4.98, 1.23, 21.11], [5.13, 6.76, 21.1], [5.05, 4.05, 22.32], [5.01, 9.59, 22.33], [2.1, 1.03, 33.34], [5.01, 9.31, 33.34], [2.44, 9.45, 33.34], [4.68, 6.69, 33.34], [0.52, 10.65, 31.64], [0.85, 7.89, 31.64], [5.0, 6.67, 31.41], [2.12, 9.43, 31.41], [3.73, 8.21, 31.19], [3.39, 10.97, 31.19], [2.14, 6.8, 29.48], [4.98, 9.55, 29.48], [1.81, 9.41, 29.48], [5.31, 1.13, 29.48], [3.39, 10.97, 27.77], [3.73, 8.21, 27.77], [2.12, 9.43, 27.55], [5.0, 6.67, 27.55], [0.85, 7.89, 27.33], [0.52, 10.65, 27.33], [2.1, 1.03, 25.62], [5.01, 9.31, 25.62], [2.44, 9.45, 25.62], [4.68, 6.69, 25.62], [0.52, 10.65, 23.91], [0.85, 7.89, 23.91], [5.0, 6.67, 23.69], [2.12, 9.43, 23.69], [3.73, 8.21, 23.47], [3.39, 10.97, 23.47], [2.1, 6.55, 33.34], [5.01, 3.79, 33.34], [2.44, 3.93, 33.34], [4.68, 1.18, 33.34], [0.52, 5.13, 31.64], [0.85, 2.37, 31.64], [5.0, 1.16, 31.41], [2.12, 3.91, 31.41], [3.73, 2.7, 31.19], [3.39, 5.45, 31.19], [2.14, 1.28, 29.48], [4.98, 4.04, 29.48], [1.81, 3.89, 29.48], [5.31, 6.65, 29.48], [3.39, 5.45, 27.77], [3.73, 2.7, 27.77], [2.12, 3.91, 27.55], [5.0, 1.16, 27.55], [0.85, 2.37, 27.33], [0.52, 5.13, 27.33], [2.1, 6.55, 25.62], [5.01, 3.79, 25.62], [2.44, 3.93, 25.62], [4.68, 1.18, 25.62], [0.52, 5.13, 23.91], [0.85, 2.37, 23.91], [5.0, 1.16, 23.69], [2.12, 3.91, 23.69], [3.73, 2.7, 23.47], [3.39, 5.45, 23.47]], "relaxed_positions_A": [[5.63, 5.72, 6.98], [4.41, 0.2, 6.98], [5.56, 8.57, 8.11], [4.49, 3.05, 8.1], [2.7, 7.95, 8.63], [1.61, 2.43, 8.62], [0.12, 0.42, 8.85], [4.18, 5.94, 8.85], [2.88, 10.81, 9.7], [1.42, 5.29, 9.7], [2.9, 2.79, 10.74], [1.4, 8.31, 10.74], [5.42, 10.23, 11.07], [4.63, 4.71, 11.06], [0.11, 2.06, 11.55], [4.2, 7.57, 11.54], [3.22, 0.92, 12.42], [1.09, 6.44, 12.42], [2.87, 4.25, 13.39], [1.44, 9.76, 13.39], [0.0, 3.76, 14.01], [4.31, 9.28, 14.01], [2.87, 7.19, 14.21], [1.44, 1.67, 14.21], [5.67, 6.58, 15.11], [4.39, 1.06, 15.11], [0.01, 9.56, 16.09], [4.3, 4.04, 16.09], [2.53, 5.96, 16.4], [1.78, 0.44, 16.4], [2.95, 8.83, 16.89], [1.36, 3.31, 16.89], [0.22, 7.8, 17.85], [4.05, 2.26, 17.86], [0.28, 10.85, 18.77], [4.01, 5.29, 18.81], [3.22, -0.02, 19.54], [1.1, 5.66, 19.44], [0.42, 2.88, 19.63], [3.72, 8.3, 19.68], [1.99, 1.22, 22.29], [2.27, 6.76, 22.37], [2.35, 3.95, 21.04], [1.75, 9.44, 21.03], [4.9, 1.29, 21.06], [5.21, 6.78, 21.08], [5.06, 4.04, 22.41], [4.81, 9.61, 22.33], [2.11, 1.01, 33.43], [5.02, 9.29, 33.43], [2.45, 9.43, 33.43], [4.68, 6.67, 33.43], [0.53, 10.63, 31.72], [0.86, 7.87, 31.72], [5.0, 6.65, 31.5], [2.13, 9.41, 31.5], [3.73, 8.19, 31.28], [3.4, 10.95, 31.28], [2.15, 6.77, 29.57], [4.98, 9.53, 29.57], [1.81, 9.39, 29.57], [5.32, 1.11, 29.57], [3.45, 10.92, 27.86], [3.68, 8.16, 27.85], [2.12, 9.43, 27.6], [5.03, 6.68, 27.61], [0.82, 7.93, 27.42], [0.57, 10.69, 27.43], [2.17, 1.09, 25.76], [4.94, 9.35, 25.79], [2.4, 9.48, 25.7], [4.74, 6.72, 25.68], [0.33, 10.53, 23.86], [1.04, 7.75, 23.91], [5.12, 6.72, 23.51], [2.02, 9.45, 23.47], [3.71, 8.25, 23.57], [3.23, 11.11, 23.59], [2.11, 6.53, 33.43], [5.02, 3.77, 33.43], [2.45, 3.91, 33.43], [4.68, 1.15, 33.43], [0.53, 5.11, 31.72], [0.86, 2.35, 31.72], [5.0, 1.13, 31.5], [2.13, 3.89, 31.5], [3.73, 2.67, 31.28], [3.4, 5.43, 31.28], [2.15, 1.26, 29.57], [4.98, 4.01, 29.57], [1.81, 3.87, 29.57], [5.32, 6.63, 29.57], [3.46, 5.39, 27.86], [3.68, 2.63, 27.87], [2.13, 3.91, 27.61], [5.01, 1.15, 27.61], [0.81, 2.42, 27.43], [0.59, 5.18, 27.44], [2.2, 6.56, 25.79], [4.96, 3.84, 25.8], [2.41, 3.92, 25.72], [4.72, 1.15, 25.69], [0.51, 5.07, 23.93], [0.93, 2.31, 23.85], [4.97, 1.2, 23.48], [2.14, 3.93, 23.46], [3.85, 2.85, 23.72], [3.45, 5.51, 23.65]], "largest_force_eV_per_A": 0.074}, "notes_on_the_results": {"warnings": ["The joined cell has rearranged, moving an atom of Y in Y₃Ge₅ by 2.3 Å, and another search could end elsewhere."]}, "run_times": ["structure search with the learned potential PET-MAD and D3 (108 atoms): 323 s on 16 vCPUs (AMD EPYC).", "r²SCAN+rVV10 relaxation of a slab in our DFT code, 5 runs (48 to 108 atoms): 105 to 2,319 s each on 16 vCPUs (Intel Xeon).", "r²SCAN+rVV10 single point of a slab in our DFT code, 2 runs (108 atoms): 388 to 787 s each on 60 vCPUs (AMD EPYC, Intel Xeon).", "r²SCAN+rVV10 single point of a slab in our DFT code, 3 runs (48 to 60 atoms): 58 to 106 s each on 16 vCPUs (Intel Xeon)."]}